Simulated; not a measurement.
{"material": "amorphous Nd₀.₆Ca₀.₄O₁.₃ on monolayer MoS₂", "family": "amorphous insulators on monolayer channels", "design": {"channel": "MoS2", "host": "Nd", "guest": "Ca", "share": 0.4, "nitrogen": 0}, "what": "one cell of amorphous Nd₀.₆Ca₀.₄O₁.₃", "formula": "Ca17Nd26O56", "method": "Quenched from the melt with the learned potential PET-MAD, which also gave the vibrations, and relaxed with its cell in r²SCAN (our DFT code). The gap with vibrations is from one snapshot, so its difference from the gap at rest is noisy. A gap is at Γ. It passes over one filled level for every 20 anions, and up to as many empty ones that are spread over fewer than ten atoms. The optical permittivity is from r²SCAN in VASP.", "check_against_measurements": {"summary": "This method failed its check, against 20 barriers for holes by photoemission on MoS₂ and WS₂ of one or more layers. A change of insulator was 1.31 eV off (root mean square), where 0.5 was allowed and predicting no change gives 1.28. The values were 1.0 eV off, and the worst, one each of TiO₂ and ZnO, 2.5 eV. Three changes of channel on silica were 0.95 eV off, against 0.57. Six conduction edges by internal photoemission were from 0.4 eV too low to 1.4 eV too high. These figures are from before hydrogen was tethered to the anions in the melt. The channel's gap, which the barrier for electrons subtracts, is unchecked, as are the density, the permittivity and the bonds.", "properties": {}}, "known_limit": "Where our DFT code holds a lanthanide's 4f shell in the core, it uses pslibrary's PAW files with an added f projector. That projector was set by agreement with VASP, so a repeat in VASP isn't wholly independent.", "caveats": ["The learned potential treated Nd as La. DFT has Nd with its 4f shell in the core, so the edges leave out any 4f levels.", "By our own rule, a cell is partly crystallised if its cations' strongest Bragg peak is over half a perfect crystal's. Glassy ones have 0.15 to 0.4 of it, and some lie between.", "The hybrid's gaps of these glasses can miss those of real films by about 2 eV either way. Silica's is 9.9 eV against a measured 8.9 (Afanas'ev and Stesmans, 2000)."], "quench_ps": 13.8, "partly_crystallised": false, "density_g_cm3": 5.038, "optical_permittivity_zz": 3.648, "gap_ev": {"r2scan": 3.259, "hse06": 4.21, "dielectric_dependent_pbe0": 5.142, "dielectric_dependent_pbe0_with_vibrations": 5.134}, "cations": {"Ca": {"anions_around": 5.059, "median_bond_angstrom": 2.319}, "Nd": {"anions_around": 5.731, "median_bond_angstrom": 2.378}}, "largest_force_left_ev_angstrom": 0.043, "structure_from_learned_potential": {"lattice_angstrom": [[12.225, 0.0, 0.0], [0.0, 12.225, 0.0], [0.0, 0.0, 12.225]], "sites_fractional": [["O", 0.7198, 0.173, 0.329], ["Nd", 0.4103, 0.7312, 0.0678], ["O", 0.1872, 0.3128, 0.3906], ["O", 0.9817, 0.1218, 0.0863], ["Nd", 0.2501, 0.6596, 0.37], ["Nd", 0.3465, 0.9105, 0.8472], ["O", 0.2217, 0.1158, 0.1535], ["Nd", 0.6327, 0.2703, 0.1953], ["O", 0.1454, 0.8339, 0.391], ["O", 0.9044, 0.2256, 0.572], ["Ca", 0.0884, 0.2819, 0.535], ["O", 0.9071, 0.7565, 0.5415], ["Nd", 0.8665, 0.7853, 0.0402], ["O", 0.737, 0.6715, 0.9512], ["O", 0.837, 0.9395, 0.3727], ["Ca", 0.6683, 0.5412, 0.068], ["Ca", 0.6705, 0.0703, 0.472], ["Nd", 0.9673, 0.7986, 0.3479], ["O", 0.2527, 0.7714, 0.7471], ["Ca", 0.3635, 0.3279, 0.3902], ["O", 0.6628, 0.4002, 0.4835], ["O", 0.5349, 0.0889, 0.6008], ["Nd", 0.6296, 0.2877, 0.9266], ["Ca", 0.6185, 0.7873, 0.8552], ["O", 0.7776, 0.9797, 0.6019], ["O", 0.5268, 0.9564, 0.8794], ["O", 0.0638, 0.6391, 0.2813], ["O", 0.8565, 0.4746, 0.7045], ["O", 0.9773, 0.685, 0.7696], ["Nd", 0.1748, 0.8289, 0.579], ["Nd", 0.8565, 0.0648, 0.2274], ["O", 0.3757, 0.5179, 0.4048], ["Ca", 0.5403, 0.4084, 0.6184], ["O", 0.5952, 0.9145, 0.4152], ["O", 0.6665, 0.6865, 0.3983], ["O", 0.9654, 0.169, 0.3511], ["Nd", 0.647, 0.8048, 0.2483], ["O", 0.7535, 0.9388, 0.0987], ["O", 0.0032, 0.8745, 0.1623], ["Nd", 0.7163, 0.8065, 0.5287], ["Nd", 0.9798, 0.5661, 0.5857], ["Ca", 0.9114, 0.2949, 0.0256], ["Ca", 0.2736, 0.481, 0.5741], ["O", 0.5203, 0.4366, 0.0156], ["O", 0.017, 0.6437, 0.0229], ["O", 0.2074, 0.5111, 0.898], ["Nd", 0.852, 0.2956, 0.7364], ["O", 0.5192, 0.1792, 0.0568], ["Ca", 0.1446, 0.3551, 0.8016], ["Nd", 0.1392, 0.6833, 0.868], ["O", 0.2641, 0.3563, 0.1271], ["O", 0.039, 0.9706, 0.6318], ["O", 0.7694, 0.9023, 0.8433], ["O", 0.3497, 0.7757, 0.5153], ["O", 0.2337, 0.8173, 0.0013], ["O", 0.496, 0.3626, 0.272], ["O", 0.8196, 0.7057, 0.2015], ["Nd", 0.4452, 0.9344, 0.5333], ["Ca", 0.9268, 0.0498, 0.5055], ["O", 0.4157, 0.5283, 0.685], ["O", 0.0083, 0.3935, 0.1439], ["O", 0.5296, 0.3275, 0.7775], ["Ca", 0.4029, 0.4732, 0.165], ["O", 0.5639, 0.8261, 0.6603], ["O", 0.7615, 0.1862, 0.0696], ["Nd", 0.5839, 0.523, 0.358], ["O", 0.5435, 0.6299, 0.1833], ["Ca", 0.6461, 0.0159, 0.7371], ["Nd", 0.3319, 0.2082, 0.0291], ["O", 0.001, 0.9522, 0.8852], ["Nd", 0.3803, 0.196, 0.6978], ["O", 0.3146, 0.3007, 0.8587], ["O", 0.1609, 0.6341, 0.5341], ["Nd", 0.8428, 0.0544, 0.9435], ["Nd", 0.1223, 0.9926, 0.0578], ["O", 0.7826, 0.4076, 0.9449], ["Ca", 0.1517, 0.4914, 0.0775], ["O", 0.1872, 0.2148, 0.6756], ["Nd", 0.4021, 0.4728, 0.8641], ["O", 0.2449, 0.0601, 0.9122], ["O", 0.7299, 0.4393, 0.2312], ["O", 0.9292, 0.4681, 0.4174], ["O", 0.5058, 0.8706, 0.1397], ["O", 0.3884, 0.3204, 0.5675], ["Nd", 0.1105, 0.2483, 0.2378], ["Ca", 0.128, 0.735, 0.1391], ["Nd", 0.9099, 0.8596, 0.7234], ["Ca", 0.4171, 0.7044, 0.6821], ["O", 0.4514, 0.7016, 0.8823], ["Ca", 0.8586, 0.5611, 0.8646], ["Nd", 0.913, 0.5315, 0.2384], ["O", 0.3064, 0.99, 0.6726], ["O", 0.9931, 0.2396, 0.8508], ["O", 0.1041, 0.4309, 0.6412], ["Nd", 0.1121, 0.0806, 0.7705], ["Ca", 0.5812, 0.0055, 0.0456], ["O", 0.7382, 0.159, 0.8235], ["Nd", 0.8204, 0.3195, 0.4232], ["O", 0.2778, 0.62, 0.158]]}, "structure_after_r2scan": {"lattice_angstrom": [[11.887, 0.133, -0.047], [0.133, 12.16, -0.486], [-0.047, -0.486, 12.17]], "sites_fractional": [["O", 0.7247, 0.163, 0.3308], ["Nd", 0.4133, 0.7342, 0.0682], ["O", 0.1878, 0.3394, 0.3965], ["O", 0.9813, 0.1358, 0.0925], ["Nd", 0.2458, 0.6472, 0.3679], ["Nd", 0.3471, 0.9086, 0.8548], ["O", 0.2247, 0.1354, 0.1617], ["Nd", 0.6417, 0.2655, 0.2021], ["O", 0.1431, 0.8255, 0.3853], ["O", 0.8852, 0.2133, 0.5775], ["Ca", 0.0855, 0.2707, 0.5242], ["O", 0.9217, 0.755, 0.5402], ["Nd", 0.8686, 0.7919, 0.0422], ["O", 0.7346, 0.6753, 0.9542], ["O", 0.8395, 0.9452, 0.3789], ["Ca", 0.67, 0.5416, 0.0603], ["Ca", 0.6777, 0.0526, 0.4681], ["Nd", 0.9611, 0.7944, 0.3493], ["O", 0.2446, 0.7754, 0.7471], ["Ca", 0.3691, 0.3224, 0.3713], ["O", 0.6452, 0.3893, 0.4585], ["O", 0.5402, 0.0785, 0.6016], ["Nd", 0.6223, 0.2863, 0.927], ["Ca", 0.6189, 0.7859, 0.8546], ["O", 0.784, 0.9611, 0.6118], ["O", 0.5297, 0.9562, 0.8807], ["O", 0.0618, 0.632, 0.267], ["O", 0.8366, 0.4692, 0.6877], ["O", 0.9755, 0.6817, 0.7708], ["Nd", 0.1664, 0.8147, 0.578], ["Nd", 0.8773, 0.0598, 0.2369], ["O", 0.3845, 0.5158, 0.4008], ["Ca", 0.5393, 0.3969, 0.6085], ["O", 0.5985, 0.8892, 0.4243], ["O", 0.6991, 0.6654, 0.3893], ["O", 0.978, 0.1883, 0.3575], ["Nd", 0.6467, 0.7904, 0.2549], ["O", 0.7694, 0.9623, 0.0927], ["O", 0.0022, 0.8987, 0.1749], ["Nd", 0.7204, 0.7899, 0.534], ["Nd", 0.9764, 0.5614, 0.5882], ["Ca", 0.9074, 0.3056, 0.0257], ["Ca", 0.2629, 0.4632, 0.5564], ["O", 0.5151, 0.448, 0.0008], ["O", 0.0277, 0.6753, 0.0238], ["O", 0.2072, 0.516, 0.9031], ["Nd", 0.8484, 0.2947, 0.7474], ["O", 0.5181, 0.1857, 0.0559], ["Ca", 0.1433, 0.3556, 0.7977], ["Nd", 0.1435, 0.687, 0.8744], ["O", 0.2487, 0.371, 0.1274], ["O", 0.046, 0.9658, 0.6431], ["O", 0.7746, 0.899, 0.8493], ["O", 0.3432, 0.7651, 0.5118], ["O", 0.239, 0.8281, 0.0114], ["O", 0.4901, 0.3645, 0.2478], ["O", 0.8239, 0.7157, 0.2001], ["Nd", 0.4503, 0.9155, 0.5508], ["Ca", 0.9292, 0.0379, 0.5246], ["O", 0.4058, 0.5162, 0.6796], ["O", 0.9948, 0.4097, 0.1513], ["O", 0.5277, 0.3191, 0.7674], ["Ca", 0.3994, 0.4808, 0.1535], ["O", 0.5665, 0.8076, 0.6593], ["O", 0.7547, 0.207, 0.0569], ["Nd", 0.5795, 0.5192, 0.3496], ["O", 0.5439, 0.6345, 0.1853], ["Ca", 0.6504, 0.0128, 0.7415], ["Nd", 0.3285, 0.2181, 0.0319], ["O", 0.0107, 0.9616, 0.8893], ["Nd", 0.3844, 0.1915, 0.6847], ["O", 0.3137, 0.291, 0.8568], ["O", 0.1538, 0.6237, 0.5306], ["Nd", 0.8454, 0.0614, 0.9492], ["Nd", 0.1254, 0.0051, 0.0601], ["O", 0.7807, 0.4075, 0.9253], ["Ca", 0.1339, 0.5166, 0.0927], ["O", 0.1842, 0.2076, 0.6643], ["Nd", 0.3964, 0.4632, 0.8535], ["O", 0.2472, 0.0631, 0.9259], ["O", 0.7242, 0.439, 0.2138], ["O", 0.9201, 0.4635, 0.424], ["O", 0.519, 0.8706, 0.1372], ["O", 0.3908, 0.3027, 0.5488], ["Nd", 0.1062, 0.2732, 0.2369], ["Ca", 0.1366, 0.7629, 0.1586], ["Nd", 0.9198, 0.8602, 0.7328], ["Ca", 0.407, 0.691, 0.6793], ["O", 0.4446, 0.7107, 0.8806], ["Ca", 0.849, 0.5628, 0.8504], ["Nd", 0.8929, 0.5346, 0.2609], ["O", 0.3156, 0.9923, 0.6868], ["O", 0.9993, 0.2424, 0.8507], ["O", 0.0964, 0.4262, 0.6414], ["Nd", 0.1265, 0.0836, 0.7749], ["Ca", 0.5842, 0.0079, 0.0514], ["O", 0.741, 0.1595, 0.8221], ["Nd", 0.8196, 0.3106, 0.4384], ["O", 0.2832, 0.6373, 0.1658]]}, "run_times": ["r²SCAN and HSE06 on the channel in our DFT code, 2 runs (3 to 12 atoms): 8 to 30 s each on 16 vCPUs (AMD EPYC, Intel Xeon).", "melt, quench and vibrations of the glass with PET-MAD, 6 runs (99 atoms): 1,667 to 2,069 s each on 4 vCPUs (AMD EPYC).", "r²SCAN relaxation of the glass in our DFT code, 6 runs (99 atoms): 126 to 979 s each on 16 vCPUs (AMD EPYC, Intel Xeon).", "levels of the glass in our DFT code, once with HSE06 and twice with dielectric-dependent PBE0, 6 runs (99 atoms): 242 to 639 s each on 16 vCPUs (AMD EPYC, Intel Xeon).", "melt and quench of the film with PET-MAD, 16 runs (120 atoms): 1,311 to 1,998 s each on 4 vCPUs (AMD EPYC).", "relaxation of the sheet on the film with PET-MAD and D3, 16 runs (156 atoms): 335 to 581 s each on 4 vCPUs (AMD EPYC).", "r²SCAN+rVV10 relaxation of the stack in our DFT code, 16 runs (156 atoms): 84 to 249 s each on 16 vCPUs (AMD EPYC, Intel Xeon)."]}